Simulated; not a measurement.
{"formula": "SrCl2", "space_group": "Fm-3m", "property": "the elastic constants, and the bulk, shear and Young's moduli", "method": {"name": "small strains, starting from the crystal as relaxed in AM05", "program": "VASP 6.6.1", "run_in": "AM05", "as_run": ["VASP strained the relaxed crystal, in AM05."], "in_general": "The cell is strained slightly along each independent direction, its atoms are relaxed, and the elastic constants are read from the stresses, in the ground state's own method and magnetic order. The moduli are Hill's means for a dense polycrystal at 0 K. They say how a perfect crystal gives at first, and nothing of when it yields or breaks. Our DFT code, VASP or ABINIT gives the forces and stresses, and our own scripts fit the constants to them. Outside our DFT code they also relax the atoms, and they correct VASP's stress for its cutoff."}, "notes": ["VASP strained the relaxed crystal, in AM05."], "values": {"bulk_modulus_in_GPa": 35, "shear_modulus_in_GPa": 14, "Young's_modulus_in_GPa": 38}, "structure": {"cell": {"a": 6.97}, "sites": [["Sr", "4a", 0, 0, 0], ["Cl", "8c", 0.25, 0.25, 0.25]], "relaxed_in": "AM05", "starting_structure": "a measured one from the Crystallography Open Database"}, "notes_on_the_results": {"notes": ["Elastic constants in GPa (atoms relaxed under strains of about 1%): C₁₁ = 68.5, C₁₂ = 17.5, C₄₄ = 9.5.", "A polycrystal, by Hill's mean: bulk modulus 34.5 GPa, shear modulus 14.3 GPa, Young's modulus 37.7 GPa, Poisson's ratio 0.32."]}, "run_times": {"this_calculation": ["The learned potential PET-OMat, finite-difference Hessian to precondition DFT's relaxation, 2 runs (3 atoms): 9 to 10 s each on 4 vCPUs (AMD EPYC).", "VASP, AM05 relaxation in a fixed cell for the elastic constants, 2 runs (3 atoms, 6×6×6 k-mesh, 2 steps): 28 to 30 s each on 16 vCPUs (AMD EPYC).", "Together these used 17 vCPU-minutes."]}}